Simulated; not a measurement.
{"formula": "SnTe", "space_group": "Fm-3m", "property": "the electronic and static permittivities, Born charges and optical vibrations at Γ", "method": {"name": "the dielectric response, starting from the crystal as relaxed in r²SCAN0", "program": "our DFT code", "as_run": ["Our DFT code calculated the response to a field and the vibrations at Γ by perturbation theory in r²SCAN0, for the relaxed crystal."], "in_general": "Perturbation theory gives the electronic permittivity and, except in most magnets, the Born charges. Where it can't take the ground state's functional, another stands in. Harmonic vibrations give the ions' part. Against measurements, r²SCAN's electronic permittivity was typically 5% off (HSE06's 2%), at worst 31% high or 66% low, and the top frequency 3%. Across 120 crystals, r²SCAN's static permittivity was typically 4% off below 20, and 21% above. Our DFT code gives the electrons' response and force constants. A repeat uses VASP. Our own scripts take slopes where runs give only forces or Berry phases, impose symmetry and sum rules, find the modes, and apply Gonze and Lee's formulas."}, "notes": ["Our DFT code calculated the response to a field and the vibrations at Γ by perturbation theory in r²SCAN0, for the relaxed crystal."], "caution": "Some of these results are doubtful; see the notes after them.", "structure": {"cell": {"a": 6.351}, "sites": [["Sn", "4a", 0, 0, 0], ["Te", "4b", 0.5, 0.5, 0.5]], "relaxed_in": "r²SCAN0", "starting_structure": "a measured one from the Crystallography Open Database"}, "values": {"electronic_permittivity": null, "static_permittivity": null, "refractive_index": null, "birefringence": null, "lowest_optical_vibration_at_Γ_in_cm⁻¹": null, "highest_vibration_at_Γ_without_the_longitudinal_shift_in_cm⁻¹": null, "highest_vibration_at_Γ_with_the_longitudinal_shift_in_cm⁻¹": null}, "notes_on_the_results": {"notes": ["This tool's values are printed only as calculated, and are too unsure to count as results. The response to a field didn't converge with the k-points of our usual mesh, nor with those of a finer one.", "Electronic permittivity ε∞, with the ions held: 34.97. Well below the gap and above the vibrations, the mean gives a refractive index of 5.914.", "Born charges in e, as means over directions: Sn +7.78, Te −7.78.", "The static permittivity is too unsure to count as a result. A vibration at Γ is imaginary, at 71i cm⁻¹, so in r²SCAN0 the crystal would distort, unless zero-point motion or heat holds it. The ions' response holds only at a minimum. Moving the atoms along the vibration at 71i cm⁻¹ would lower the space group to I4mm, R3m or Imm2, or further, depending on how its components are combined. From the electrons and the real vibrations alone, the static permittivity would be 35.0.", "Optical vibrations at Γ, without the longitudinal shift, in cm⁻¹: 71i* (×3). Those marked * are infrared-active. With the field that a long polar wave brings, the highest frequency in any direction is 129 cm⁻¹."], "on_the_method": {"caveats": ["This tool's values are printed only as calculated, and are too unsure to count as results.", "The static permittivity is too unsure to count as a result. A vibration at Γ is imaginary, at 71i cm⁻¹, so in r²SCAN0 the crystal would distort, unless zero-point motion or heat holds it."]}}, "run_times": {"this_calculation": ["Our DFT code, r²SCAN0 DFPT Γ-point phonons with their ground state (2 atoms, 9×9×9 k-mesh): 87 s on 32 vCPUs (Intel Xeon).", "Our DFT code, r²SCAN0 single point (2 atoms, 5×5×5 k-mesh): 5 s on 16 vCPUs (Intel Xeon).", "Our DFT code, r²SCAN0 DFPT permittivity and Born charges with their ground state (2 atoms, 5×5×5 k-mesh): 33 s on 16 vCPUs (Intel Xeon).", "Our DFT code, r²SCAN0 DFPT permittivity and Born charges with their ground state (2 atoms, 8×8×8 k-mesh): 45 s on 32 vCPUs (AMD EPYC).", "Together these used 81 vCPU-minutes."]}}